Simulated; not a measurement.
{"formula": "CuCo2Se4", "space_group": "Fd-3m", "property": "relaxed structure and formation energy", "method": {"name": "r²SCAN", "program": "dft", "known_error": "On compounds other than oxides and halides in our tests, it missed measured formation enthalpies by 0.06 eV per atom and volumes by 1.6% on average. Its competing phases and elements may have used any of our builds. Put on one zero, their energies agreed within 0.13 meV per atom in nine of ten, but about one magnetic run in fifty ended in another state."}, "notes": ["A learned potential took the relaxation's first steps, and DFT finished it. No distortion of lower symmetry was looked for, except any that an order of spins or orbitals brings, so the crystal may be unstable against one.", "The hull is built from a list of measured and predicted phases of these elements, in the same method. Most of those were relaxed by a learned potential and then loosely by DFT, which in a few left the potential's cell as it was.", "In our tests the cohesive energies of 22 transition metals missed by 0.4 eV per atom on average, and a compound carries its elements' errors in proportion.", "The states at the Fermi level are averaged over about 0.1 eV.", "The formation energy is relative to fcc Cu, ferromagnetic fcc Co (lower in r²SCAN than its usual form) and trigonal Se.", "Our list of phases has no other structure of this formula, so none was compared."], "values": {"formation_energy_eV_per_atom": -0.361, "energy_above_hull_meV_per_atom": 0, "cohesive_energy_eV_per_atom": 3.71, "band_gap_eV": 0.0, "states_at_fermi_level_per_eV_per_atom": 0.48, "unenhanced_sommerfeld_coefficient_mJ_per_K2_per_mol_of_atoms": 1.13, "density_g_per_cm3": 6.7, "volume_Å3_per_atom": 17.61, "magnetic_order": "none", "dimensions_of_bonding": 3, "is_polar": false, "nearest_neighbours_Å": {"Cu–Se": 2.36, "Co–Se": 2.38}, "neighbours": {"Cu": "4 Se at 2.36 Å [CuSe₄ tetrahedron]", "Co": "6 Se at 2.38 Å [CoSe₆ octahedron, angles 84 to 96°]", "Se": "1 Cu at 2.36 Å and 3 Co at 2.38 Å"}, "shortest_distances_of_other_pairs_Å": {"Co–Co": 3.52}, "lowest_mixture_of_other_formulas": [{"formula": "Cu3Co9Se16", "space_group": "P-4m2", "share_of_atoms": 0.8, "formation_energy_eV_per_atom": -0.355, "structure_is_by_analogy": true}, {"formula": "CuSe", "space_group": "P-3m1", "share_of_atoms": 0.114, "formation_energy_eV_per_atom": -0.203, "structure_is_from": "our own calculations"}, {"formula": "CoSe2", "space_group": "Pnnm", "share_of_atoms": 0.086, "formation_energy_eV_per_atom": -0.335, "structure_is_from": "the Materials Project"}], "energy_above_that_mixture_meV_per_atom": -26}, "structure": {"origin_choice": 2, "cell": {"a": 9.953}, "sites": [["Cu", "8a", 0.125, 0.125, 0.125], ["Co", "16d", 0.5, 0.5, 0.5], ["Se", "32e", 0.2619, 0.2619, 0.2619]], "relaxed_in": "r²SCAN", "before_relaxation": {"source": "a calculated one, made by putting other elements into a structure from the Materials Project or the Crystallography Open Database and relaxing it with the learned potential PET-OMat", "space_group": "Fd-3m", "origin_choice": 2, "cell": {"a": 10.023}, "sites": [["Cu", "8a", 0.125, 0.125, 0.125], ["Co", "16d", 0.5, 0.5, 0.5], ["Se", "32e", 0.2628, 0.2628, 0.2628]]}}, "notes_on_the_results": {"notes": ["Through its 4 Se, Cu shares corners with 12 Co. Through its 6 Se, Co shares edges with 6 Co, and corners with 6 Cu.", "The relaxed crystal is itself among the listed phases, one built by analogy with a form of CuRh₂Se₄.", "No lower state came from starting with parallel or opposed spins."]}, "run_times": {"relaxation_and_ground_state": ["The learned potential PET-OMat, first guess at the structure, which DFT may not use (14 atoms): 7 s on 4 vCPUs (Intel Xeon).", "r²SCAN single point, 11 runs: from 6 s (14 atoms, 5×5×5 k-mesh, light settings) to 95 s (28 atoms, 64 k-points, spin-polarised, light settings) on 4 vCPUs, summing to 4.8 min.", "r²SCAN single point, 3 runs (spin-polarised, light settings): from 17 s (14 atoms, 5×5×5 k-mesh) to 39 s (28 atoms, 64 k-points) on 16 vCPUs, summing to 92 s.", "r²SCAN relaxation (14 atoms, 6×6×6 k-mesh, 5 steps): 49 s on 4 vCPUs (AMD EPYC 7R43).", "r²SCAN single point with band energies (14 atoms, 6×6×6 k-mesh, bands at 45 k-points): 6 s on 16 vCPUs (AMD EPYC).", "Together these used 49 vCPU-minutes."]}}